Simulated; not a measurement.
{"material": "AlN with B on 4.17% of the cation sites and La on 4.17% of the cation sites, stress-free", "wanted": "its permittivity, stiffness and piezoelectric constants", "series": ["AlN with 2 B on cation sites and 2 X on cation sites, in a cell of 48 formula units, stress-free: the element X changes", "AlN with 2 X on cation sites and 2 La on cation sites, in a cell of 48 formula units, stress-free: the element X changes", "AlN with n B on cation sites and n La on cation sites, in a cell of 48 formula units, stress-free: the number n changes"], "method": "Plane-wave PAW DFT in our DFT code, at 0 K, in a neutral periodic cell of 48 formula units, Al44B2La2N48, with a smooth cutoff centred at 570 eV (510 in HSE06). Structures were searched with the learned potential PET-MAD, and relaxed on the forces of r²SCAN+rVV10. The cations are in one fixed quasi-random arrangement. The cell's a and c are relaxed, and it keeps its hexagonal shape. Values in r²SCAN, PBEsol, LDA and HSE06 are each relaxed again in that functional, on its own lattice. Gaps are between the last filled and the first empty level on four k-points that include Γ, after a search for lower electronic states. Optical permittivities and Born charges are by perturbation theory, on k-points that our DFT code refines. The ions' harmonic response, the stiffness and the Berry phases are by finite differences on the k-point (¼, ¼, ¼), and in HSE06 on those four points.", "definitions": "Permittivities are relative and at fixed strain, stiffnesses are at fixed field, and piezoelectric constants are the proper ones. All are those of one domain, with no part from moving walls, hopping defects or a change of phase. Axis 3 is c, from a cation to the anion that it bonds along c, and the tensors are averaged about it. d33f = e33/C33 and e31f = e31 − e33·C13/C33 are a clamped film's, kt² = e33²/(e33² + ε₀·ε33·C33), and the sound speed is the longitudinal one at open circuit. The effective polar frequency is that at which one vibration with all the Born charges' strength would give the ions' part of the permittivity. The shifts are means along axis 3, for a field or a strain along it, and linearity is tested only there. Coordinations are Hoppe's effective ones.", "known_errors": ["Mean errors of r²SCAN+rVV10 against measurements at room temperature, with marks that were set beforehand: undoped wurtzites' stiffness, 5% on 15 values (mark 10%); undoped wurtzites' piezoelectric constants, 17% on 6 values (mark 20%); undoped wurtzites' static permittivity, 8% on 5 values (mark 15%); AlScN's stiffness, 5% on 14 values (mark 10%) and 8% on 6 changes with doping (mark 50%); AlScN's piezoelectric constants e, 10% on 11 values (mark 20%) and 22% on 2 changes with doping (mark 50%); AlScN's piezoelectric constants d, 13% on 7 values (mark 30%); d33 in wurtzite alloys other than AlScN, 57% on 4 values (mark 30%), which misses; their gain in d33, 37% on 6 changes with doping (mark 50%); AlN alloys' coupling, 36% on 7 values (mark 30%) and 65% on 2 changes with doping (mark 50%), which misses; AlN alloys' sound speed, 6% on 5 values (mark 7%) and 20% on 3 changes with doping (mark 50%); AlN alloys' static permittivity, 19% on 8 values (mark 20%); wurtzites' optical permittivity, 12% on 11 values (mark 10%) and 37% on 5 changes with doping (mark 50%), which misses.", "For AlN and its alloys alone, the sizes were off by these amounts: static permittivity −35 to +15% (9 values); constants e −13 to +24% (14 values); constants d −22 to +28% (9 values); coupling −4 to +94% (7 values); stiffness −16 to +14% (19 values); optical permittivity −6 to −3% (3 values).", "Most alloys' measured values are films' or resonators', and laboratories differ by up to about half, so that error may not all be the method's. Strained films, GaN's piezoelectric constants and hosts other than AlN, GaN and ZnO weren't checked against measurements.", "Against denser k-meshes, in three alloys, the semilocal permittivities, stiffnesses and e33 moved by 0.2% at most, and the shears' e by under 2%.", "In 8 polar cells VASP, along our DFT code's patterns of shifts, differed on average by 12.6% in the ions' part of ε33, 1.2% in e33 and 0.3% in C33.", "In 12 nitride alloys, the standard deviation between two or three quasi-random arrangements was 0 to 8% in e33, 1 to 12% in d33f and 0 to 5% in ε33."], "phases": {"wurtzite": {"static_permittivity_33": {"r²SCAN+rVV10": 10.6, "r²SCAN": 10.63, "PBEsol": 11.24, "LDA": 10.99, "HSE06": 10.43}, "static_permittivity_11": {"r²SCAN+rVV10": 9.07, "r²SCAN": 9.1, "PBEsol": 9.54, "LDA": 9.31, "HSE06": 8.89}, "optical_permittivity_33": {"r²SCAN+rVV10": 4.64, "r²SCAN": 4.62, "PBEsol": 5.06, "LDA": 4.96, "HSE06": 4.52}, "optical_permittivity_11": {"r²SCAN+rVV10": 4.49, "r²SCAN": 4.48, "PBEsol": 4.9, "LDA": 4.8, "HSE06": 4.39}, "e33_C_per_m2": {"r²SCAN+rVV10": 1.57, "r²SCAN": 1.52, "PBEsol": 1.64, "LDA": 1.72, "HSE06": 1.57}, "e31_C_per_m2": {"r²SCAN+rVV10": -0.55, "r²SCAN": -0.53, "PBEsol": -0.61, "LDA": -0.63, "HSE06": -0.57}, "e15_C_per_m2": {"r²SCAN+rVV10": -0.39, "r²SCAN": -0.36, "PBEsol": -0.44, "LDA": -0.47, "HSE06": -0.4}, "d33_pm_per_V": {"r²SCAN+rVV10": 5.7, "r²SCAN": 5.5, "PBEsol": 6.7, "LDA": 6.7, "HSE06": 5.8}, "d31_pm_per_V": {"r²SCAN+rVV10": -2.3, "r²SCAN": -2.2, "PBEsol": -2.8, "LDA": -2.8, "HSE06": -2.4}, "d15_pm_per_V": {"r²SCAN+rVV10": -3.6, "r²SCAN": -3.3, "PBEsol": -4.5, "LDA": -4.6, "HSE06": -3.7}, "d33f_pm_per_V": {"r²SCAN+rVV10": 4.3, "r²SCAN": 4.17, "PBEsol": 4.85, "LDA": 4.84, "HSE06": 4.32}, "e31f_C_per_m2": {"r²SCAN+rVV10": -1.03, "r²SCAN": -0.99, "PBEsol": -1.14, "LDA": -1.2, "HSE06": -1.06}, "thickness_coupling_kt2_percent": {"r²SCAN+rVV10": 6.7, "r²SCAN": 6.3, "PBEsol": 7.4, "LDA": 7.9, "HSE06": 6.8}, "C33_GPa": {"r²SCAN+rVV10": 366, "r²SCAN": 365, "PBEsol": 339, "LDA": 354, "HSE06": 364}, "C11_GPa": {"r²SCAN+rVV10": 369, "r²SCAN": 368, "PBEsol": 343, "LDA": 359, "HSE06": 369}, "C12_GPa": {"r²SCAN+rVV10": 140, "r²SCAN": 137, "PBEsol": 136, "LDA": 144, "HSE06": 140}, "C13_GPa": {"r²SCAN+rVV10": 111, "r²SCAN": 109, "PBEsol": 111, "LDA": 117, "HSE06": 113}, "C44_GPa": {"r²SCAN+rVV10": 108, "r²SCAN": 109, "PBEsol": 98, "LDA": 102, "HSE06": 109}, "sound_speed_along_c_km_per_s": {"r²SCAN+rVV10": 10.51, "r²SCAN": 10.5, "PBEsol": 10.18, "LDA": 10.32, "HSE06": 10.49}, "gap_eV": {"r²SCAN+rVV10": 3.89, "r²SCAN": 3.91, "PBEsol": 3.21, "LDA": 3.37, "HSE06": 4.75}, "lattice_constants_A": {"r²SCAN+rVV10": [3.117, 5.0], "r²SCAN": [3.122, 5.007], "PBEsol": [3.125, 5.007], "LDA": [3.1, 4.968], "HSE06": [3.118, 4.994]}, "what_explains_them_in_r²SCAN+rVV10": {"c_over_a": 1.604, "mean_u": 0.3812, "least_and_most_buckling_of_a_column_A": [0.32, 0.79], "volume_per_cation_site_A3": 21.04, "density_g_per_cm3": 3.55, "by_element": {"Al": {"coordination": 4.0, "bond_A": 1.894, "bader_charge_e": 2.5, "born_charge_11_33_e": [2.56, 2.72], "shift_against_N_pm_per_MV_per_cm": 0.25, "shift_against_N_pm_per_percent_of_strain": 0.96}, "B": {"coordination": 3.9, "bond_A": 1.666, "bader_charge_e": 2.17, "born_charge_11_33_e": [2.48, 2.25], "shift_against_N_pm_per_MV_per_cm": 0.19, "shift_against_N_pm_per_percent_of_strain": 0.15}, "La": {"coordination": 4.0, "bond_A": 2.286, "bader_charge_e": 1.8, "born_charge_11_33_e": [3.76, 3.84], "shift_against_N_pm_per_MV_per_cm": 0.23, "shift_against_N_pm_per_percent_of_strain": 1.58}, "N": {"coordination": 3.8, "bond_A": 1.879, "bader_charge_e": -2.45, "born_charge_11_33_e": [-2.6, -2.75]}}, "largest_shear_stress_that_the_held_shape_leaves_GPa": 0.5, "effective_polar_frequency_11_33_per_cm": [615, 566], "ions'_part_of_the_permittivity_33": {"linear": 5.96, "between fields of ±1 MV/cm": 5.96}, "with_the_ions_clamped": {"e33_C_per_m2": -0.49, "C33_GPa": 463}, "ions'_part_of_e33_C_per_m2": {"linear": 2.06, "between strains of ±0.5%": 2.06}}}}, "changes": {"from": "AlN, stress-free", "the wurtzite phase's static permittivity along c": {"r²SCAN+rVV10": 1.45, "r²SCAN": 1.46, "PBEsol": 1.45, "LDA": 1.46, "HSE06": 1.28, "methods_agree_on_the_sign": "yes"}, "the wurtzite phase's e33, in C/m²": {"r²SCAN+rVV10": 0.06, "r²SCAN": 0.06, "PBEsol": 0.05, "LDA": 0.08, "HSE06": 0.04, "methods_agree_on_the_sign": "yes"}, "the wurtzite phase's d33 with its plane clamped, in pm/V": {"r²SCAN+rVV10": 0.38, "r²SCAN": 0.36, "PBEsol": 0.37, "LDA": 0.41, "HSE06": 0.3, "methods_agree_on_the_sign": "yes"}, "the wurtzite phase's thickness coupling kt², in %": {"r²SCAN+rVV10": -0.1, "r²SCAN": -0.1, "PBEsol": -0.2, "LDA": 0.0, "HSE06": -0.3, "methods_agree_on_the_sign": "too close to tell"}, "the wurtzite phase's C33, in GPa": {"r²SCAN+rVV10": -18, "r²SCAN": -19, "PBEsol": -15, "LDA": -17, "HSE06": -17, "methods_agree_on_the_sign": "yes"}}, "r²SCAN+rVV10_structure_of_the_wurtzite_phase": {"cell_A": [[9.352, 0.0, 0.0], [0.0, 10.799, 0.0], [0.0, 0.0, 10.0]], "fractional_positions": {"Al": "0.0016 0.9997 0.9992; 0.1672 0.2458 0.0006; 0.0029 0.1650 0.2505; 0.1633 0.4145 0.2415; 0.0015 0.0000 0.5005; 0.1614 0.2408 0.4985; 0.9997 0.1660 0.7492; 0.1664 0.4128 0.7634; 0.9985 0.5009 0.0009; 0.1644 0.7536 0.0012; 0.0048 0.6702 0.2486; 0.1702 0.9208 0.2534; 0.9967 0.4981 0.4966; 0.1713 0.7622 0.4970; 0.0041 0.6659 0.7500; 0.1700 0.9182 0.7427; 0.3321 0.0014 0.9982; 0.4994 0.2450 0.9947; 0.3309 0.1629 0.2535; 0.5029 0.4018 0.2392; 0.5052 0.2428 0.5015; 0.3334 0.1714 0.7432; 0.3367 0.4982 0.9889; 0.4974 0.7579 0.9932; 0.3290 0.6756 0.2391; 0.4909 0.9260 0.2529; 0.4933 0.7659 0.5118; 0.3345 0.6673 0.7652; 0.4973 0.9244 0.7457; 0.6665 0.0006 0.9997; 0.8352 0.2487 0.9997; 0.6671 0.1643 0.2487; 0.8346 0.4073 0.2474; 0.6652 0.0014 0.5000; 0.8335 0.2493 0.4980; 0.6654 0.1726 0.7502; 0.8326 0.4134 0.7497; 0.6684 0.4914 0.9845; 0.8377 0.7521 0.9920; 0.8386 0.9201 0.2479; 0.6671 0.4906 0.5161; 0.8359 0.7502 0.5135; 0.6611 0.6643 0.7444; 0.8326 0.9199 0.7516", "B": "0.3336 0.0061 0.5044; 0.4967 0.4140 0.7686", "La": "0.3381 0.5005 0.5088; 0.6632 0.6579 0.2541", "N": "0.0046 0.0020 0.1907; 0.1683 0.2472 0.1896; 0.9956 0.1622 0.4399; 0.1425 0.3997 0.4268; 0.0001 0.9995 0.6895; 0.1649 0.2522 0.6888; 0.0007 0.1653 0.9389; 0.1634 0.4134 0.9507; 0.9955 0.5025 0.1902; 0.1635 0.7557 0.1897; 0.0025 0.6695 0.4417; 0.1826 0.9326 0.4477; 0.0033 0.4991 0.6888; 0.1719 0.7470 0.6879; 0.0037 0.6654 0.9378; 0.1679 0.9177 0.9342; 0.3286 0.0041 0.1865; 0.4956 0.2381 0.1850; 0.3341 0.1511 0.4488; 0.5284 0.3988 0.4240; 0.3335 0.0055 0.6690; 0.4982 0.2682 0.6955; 0.3317 0.1652 0.9331; 0.5027 0.4084 0.9264; 0.3382 0.5003 0.1917; 0.4782 0.7708 0.1765; 0.3376 0.6971 0.4251; 0.4842 0.9332 0.4485; 0.3494 0.4913 0.7410; 0.4924 0.7548 0.7003; 0.3308 0.6698 0.9495; 0.4989 0.9239 0.9339; 0.6662 0.9978 0.1920; 0.8374 0.2429 0.1903; 0.6703 0.1635 0.4396; 0.8304 0.4187 0.4408; 0.6663 0.0044 0.6895; 0.8340 0.2494 0.6880; 0.6688 0.1665 0.9396; 0.8399 0.4135 0.9354; 0.6684 0.4640 0.1668; 0.8571 0.7629 0.1777; 0.6609 0.6655 0.4908; 0.8324 0.9126 0.4411; 0.6462 0.4867 0.7067; 0.8361 0.7507 0.7011; 0.6653 0.6659 0.9434; 0.8332 0.9200 0.9393"}}, "run_times": ["one phase's search with PET-MAD, and its r²SCAN+rVV10 relaxations in our DFT code, 2 runs (96 atoms): 131 to 285 s each on 8 vCPUs (Intel Xeon).", "r²SCAN+rVV10 relaxations and responses to fields and strains, for 1 phase, in our DFT code (96 atoms): 589 s on 16 vCPUs (AMD EPYC).", "the phases relaxed again in r²SCAN, in our DFT code, with steps from PET-MAD (96 atoms): 43 s on 8 vCPUs (Intel Xeon).", "r²SCAN relaxations and responses to fields and strains, for 1 phase, in our DFT code (96 atoms): 951 s on 16 vCPUs (Intel Xeon).", "the phases relaxed again in PBEsol, in our DFT code, with steps from PET-MAD (96 atoms): 50 s on 8 vCPUs (Intel Xeon).", "PBEsol relaxations and responses to fields and strains, for 1 phase, in our DFT code (96 atoms): 396 s on 16 vCPUs (Intel Xeon).", "the phases relaxed again in LDA, in our DFT code, with steps from PET-MAD (96 atoms): 30 s on 8 vCPUs (AMD EPYC).", "LDA relaxations and responses to fields and strains, for 1 phase, in our DFT code (96 atoms): 203 s on 16 vCPUs (AMD EPYC).", "HSE06 relaxations and responses to fields and strains, for 1 phase, in our DFT code (96 atoms): 119 s on one H100."]}